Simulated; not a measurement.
{"formula": "Ca2Cu3AuGe4", "space_group": "P-4m2", "property": "relaxed structure and formation energy", "method": {"name": "r²SCAN", "program": "dft", "known_error": "On alloys and other crystals with few anions or none in our tests, it missed measured formation enthalpies by 0.05 eV per atom and volumes by 1.5% on average. Its competing phases and elements may have used any of our builds. Put on one zero, their energies agreed within 0.13 meV per atom in nine of ten, but about one magnetic run in fifty ended in another state."}, "notes": ["A learned potential took the relaxation's first steps, and DFT finished it. No distortion of lower symmetry was looked for, except any that an order of spins or orbitals brings, so the crystal may be unstable against one.", "The values with spin–orbit coupling rest on a further run, with no atom moved. All the others leave it out.", "The hull is built from a list of measured and predicted phases of these elements, in the same method. Most of those were relaxed by a learned potential and then loosely by DFT, which in a few left the potential's cell as it was.", "In our tests the cohesive energies of 22 transition metals missed by 0.4 eV per atom on average, and a compound carries its elements' errors in proportion.", "The states at the Fermi level are averaged over about 0.1 eV.", "A label such as Cu1 counts that element's sites, in the structure's order.", "The formation energy is relative to fcc Ca, fcc Cu, fcc Au and diamond Ge.", "Our list of phases has no other structure of this formula, so none was compared."], "values": {"formation_energy_eV_per_atom": -0.384, "energy_above_hull_meV_per_atom": 59, "cohesive_energy_eV_per_atom": 3.86, "band_gap_eV": 0.0, "states_at_fermi_level_per_eV_per_atom": 0.35, "unenhanced_sommerfeld_coefficient_mJ_per_K2_per_mol_of_atoms": 0.82, "density_g_per_cm3": 7.0, "volume_Å3_per_atom": 17.98, "magnetic_order": "none", "formation_energy_with_spin_orbit_eV_per_atom": -0.39, "band_gap_with_spin_orbit_eV": 0.0, "states_at_fermi_level_with_spin_orbit_per_eV_per_atom": 0.35, "dimensions_of_bonding": 3, "is_polar": false, "nearest_neighbours_Å": {"Cu–Ge": 2.37, "Au–Ge": 2.55, "Ca–Ge": 3.16}, "neighbours": {"Ca": "8 Ge (4 at 3.16 and 4 at 3.31 Å), 6 Cu (4 at 3.20 and 2 at 3.33 Å) and 2 Au at 3.33 Å", "Cu1": "4 Ge at 2.55 Å, 4 Au at 2.95 Å and 4 Ca at 3.33 Å", "Cu2": "5 Ge (1 at 2.37 and 4 at 2.47 Å) and 4 Ca at 3.20 Å", "Au": "4 Ge at 2.55 Å, 4 Cu at 2.95 Å and 4 Ca at 3.33 Å", "Ge1 and Ge2": "4 Cu at 2.47 Å, 4 Ge at 2.95 Å and 4 Ca at 3.31 Å [distorted cuboctahedron]", "Ge3": "3 Cu (1 at 2.37 and 2 at 2.55 Å), 2 Au at 2.55 Å and 4 Ca at 3.16 Å"}, "shortest_distances_of_other_pairs_Å": {"Cu–Cu": 3.97}, "lowest_mixture_of_other_formulas": [{"formula": "CaCu2Ge2", "space_group": "I4/mmm", "share_of_atoms": 0.429, "formation_energy_eV_per_atom": -0.414, "structure_is_from": "the Materials Project"}, {"formula": "CaAuGe", "space_group": "Pnma", "share_of_atoms": 0.3, "formation_energy_eV_per_atom": -0.788, "structure_is_from": "the Materials Project"}, {"formula": "CaCu9Ge4", "space_group": "I4/mcm", "share_of_atoms": 0.2, "formation_energy_eV_per_atom": -0.151, "structure_is_by_analogy": true}, {"formula": "Ge", "share_of_atoms": 0.071}], "energy_above_that_mixture_meV_per_atom": 59}, "structure": {"cell": {"a": 4.171, "c": 10.333}, "sites": [["Ca", "2g", 0, 0.5, 0.2509], ["Cu", "1a", 0, 0, 0], ["Cu", "2g", 0, 0.5, 0.6285], ["Au", "1b", 0.5, 0.5, 0], ["Ge", "1c", 0.5, 0.5, 0.5], ["Ge", "1d", 0, 0, 0.5], ["Ge", "2g", 0, 0.5, 0.8577]], "relaxed_in": "r²SCAN", "before_relaxation": {"source": "a calculated one from the Alexandria database", "space_group": "P-4m2", "cell": {"a": 4.219, "c": 10.449}, "sites": [["Ca", "2g", 0, 0.5, 0.2511], ["Cu", "1a", 0, 0, 0], ["Cu", "2g", 0, 0.5, 0.6281], ["Au", "1b", 0.5, 0.5, 0], ["Ge", "1c", 0.5, 0.5, 0.5], ["Ge", "1d", 0, 0, 0.5], ["Ge", "2g", 0, 0.5, 0.8567]]}}, "notes_on_the_results": {"notes": ["No lower state came from starting with parallel or opposed spins."]}, "run_times": {"relaxation_and_ground_state": ["The learned potential PET-MAD, first guess at the structure, which DFT may not use (10 atoms): 11 s on 4 vCPUs (AMD EPYC).", "r²SCAN single point, 9 runs (10 atoms): from 11 s (196 k-points, light settings) to 32 s (196 k-points, spin-polarised, light settings) on 4 vCPUs (AMD EPYC), summing to 2.9 min.", "r²SCAN single point, 3 runs (20 atoms, spin-polarised, light settings): from 16 s (98 k-points) to 33 s (108 k-points) on 16 vCPUs (AMD EPYC), summing to 71 s.", "r²SCAN relaxation, 2 runs (10 atoms): 15 s (256 k-points, 6 steps) and 15 s (486 k-points, 5 steps) on 16 vCPUs (AMD EPYC).", "r²SCAN single point with band energies (10 atoms, 256 k-points, bands at 126 k-points): 16 s on 16 vCPUs (AMD EPYC).", "r²SCAN single point with density of states (10 atoms, 147 k-points, 1,176-point k-mesh for the density of states): 29 s on 4 vCPUs (AMD EPYC).", "r²SCAN+SOC single point with density of states (10 atoms, 147 k-points, 1,176-point k-mesh for the density of states): 45 s on 16 vCPUs (AMD EPYC).", "Together these used 57 vCPU-minutes."]}}